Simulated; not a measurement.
{"formula": "Sr6ScAl(BO3)6", "space_group": "R-3", "property": "lattice thermal conductivity", "of": {"temperature_K": 300}, "method": {"name": "the phonons' Boltzmann equation with three-phonon, four-phonon and isotope scattering, and wave-like tunnelling between branches, on forces from r²SCAN", "program": "The DFT code, phono3py 4.13 and FourPhonon 1.3, with our own scripts for the force constants", "known_error": "In our test of r²SCAN near 300 K on 44 crystals that are bonded in three dimensions, it lay typically 13% above single crystals' measured values and 50% above polycrystals', and one in ten was off by a factor of 2."}, "notes": ["The crystal is taken as perfectly ordered, and any mixing of its elements on one kind of site, as in a solid solution, would usually lower the conductivity, and greatly if their masses differ widely.", "The conductivity is a mean over directions, for the perfect lattice as it is at 0 K, whether or not that survives to this temperature.", "The force constants were fitted to the forces in 48 randomly displaced supercells, with Born charges found by perturbation theory with r²SCAN.", "The strongest bonds set the cubic forces' share, which says little of a loosely held atom.", "The carriers' medians are weighted by the heat that each mode carries, and that of the free path needn't be the product of the other two. These medians follow whichever modes still carry the heat, so more scattering can raise them.", "Branches are counted from the lowest at each wavevector.", "The phonons' mesh has 135 wavevectors, and a listed mode's share of the heat is that of all its equivalent wavevectors together. The modes nearest Γ also stand for the longer waves that the mesh misses, so their shares, and those of the lowest frequencies, depend on the mesh.", "Tunnelling between branches is in the conductivity, and is left out of the shares of the heat and of the medians.", "The grains' walls are taken to scatter every phonon. The values by axis within one grain have the bulk crystal's tunnelling.", "An element's sites are numbered in the order in which the structure lists them.", "Wavevectors q are in the reciprocal axes of the conventional cell.", "The remaining notes are on the crystal's structure and ground state.", "The gap in r²SCAN is typically 20 to 30% too narrow, by our tests."], "structure": {"cell": {"a": 12.04, "c": 9.002}, "sites": [["Sr", "18f", 0.0401, 0.4727, 0.305], ["Sc", "3a", 0, 0, 0], ["Al", "3b", 0, 0, 0.5], ["B", "18f", 0.056, 0.1864, 0.2388], ["O", "18f", 0.0108, 0.2643, 0.1914], ["O", "18f", 0.0279, 0.8754, 0.1428], ["O", "18f", 0.0439, 0.1501, 0.3862]], "relaxed_in": "r²SCAN", "starting_structure": "a calculated one from the Materials Cloud three-dimensional crystals database, as copied in the data set Massive Atomic Diversity"}, "values": {"conductivity_W_per_m_K": 2.9, "conductivity_by_axis_W_per_m_K": {"a": 2.6, "b": 2.6, "c": 3.5}, "isotopically_pure_conductivity_W_per_m_K": 2.9, "conductivity_in_100_nm_grains_W_per_m_K": 2.2, "conductivity_by_axis_within_one_100_nm_grain_W_per_m_K": {"a": 2.0, "b": 2.0, "c": 2.6}, "frequency_below_which_heat_is_carried_in_100_nm_grains_cm-1": {"50%": 63, "90%": 205}, "percent_of_heat_by_the_lowest_three_branches_in_100_nm_grains": 76, "lattice_thermal_diffusivity_mm2_per_s": 1.2, "isochoric_heat_capacity_MJ_per_m3_K": 2.35, "heat_carriers": {"median_free_path_nm": 25, "median_speed_km_per_s": 3.3, "median_lifetime_ps": 7.4, "percent_of_heat_capacity_that_carries_half_the_heat": 0.55}, "frequency_below_which_heat_is_carried_cm-1": {"50%": 62, "90%": 160}, "percent_of_heat_by_frequency_cm-1": {"0 to 50": 36, "50 to 100": 47, "100 to 150": 5, "150 to 200": 4, "200 to 250": 2, "250 to 300": 2, "over 300": 3}, "percent_of_heat_by_branch": {"1": 28, "2": 29, "3": 25, "4": 1, "5": 1, "6": 0, "7 to 96": 16}, "modes_that_carry_the_most_heat": [{"branch": 3, "at": "q = (1/3, 0, 0)", "equivalent_wavevectors": 6, "frequency_cm-1": 63, "speed_km_per_s": 5.4, "lifetime_ps": 8.1, "percent_of_heat": 9.2}, {"branch": 3, "at": "q = (0, 0, 1/5)", "equivalent_wavevectors": 2, "frequency_cm-1": 53, "speed_km_per_s": 6.7, "lifetime_ps": 18, "percent_of_heat": 6.9}, {"branch": 2, "at": "q = (0, 1/3, 1/5)", "equivalent_wavevectors": 6, "frequency_cm-1": 48, "speed_km_per_s": 3.3, "lifetime_ps": 18, "percent_of_heat": 6.1}, {"branch": 2, "at": "q = (1/3, 0, 0)", "equivalent_wavevectors": 6, "frequency_cm-1": 41, "speed_km_per_s": 3.7, "lifetime_ps": 11, "percent_of_heat": 6.0}, {"branch": 1, "at": "q = (1/3, 0, 0)", "equivalent_wavevectors": 6, "frequency_cm-1": 33, "speed_km_per_s": 3.1, "lifetime_ps": 15, "percent_of_heat": 6.0}, {"branch": 1, "at": "q = (0, 1/3, 1/5)", "equivalent_wavevectors": 6, "frequency_cm-1": 45, "speed_km_per_s": 3.4, "lifetime_ps": 14, "percent_of_heat": 5.3}, {"branch": 2, "at": "q = (1/3, 0, 1/5)", "equivalent_wavevectors": 6, "frequency_cm-1": 48, "speed_km_per_s": 3.3, "lifetime_ps": 13, "percent_of_heat": 4.5}, {"branch": 3, "at": "q = (1/3, 0, 1/5)", "equivalent_wavevectors": 6, "frequency_cm-1": 78, "speed_km_per_s": 5.0, "lifetime_ps": 4.9, "percent_of_heat": 3.8}], "heat_capacity_weighted_anharmonic_linewidth_percent_of_frequency": 2.0, "cubic_forces_at_classical_thermal_displacements_percent_of_harmonic": 13, "four_phonon_percent_of_heat_carrying_phonons_scattering": 6, "tunnelling_percent_of_conductivity": 14}, "ground_state": {"method": "r²SCAN", "program": "dft", "energy_above_hull_meV_per_atom": 0, "magnetic_order": "none"}, "notes_on_the_results": {"notes": ["The conductivity would be 6% higher without four-phonon scattering, and unchanged in the relaxation-time approximation.", "Our own correction for the longest sound waves, which phono3py's mesh samples poorly, gives 19% of the conductivity.", "Tunnelling isn't calculated again for the mean values without four-phonon scattering, with one isotope of each element and in grains, but is held at 0.41 W/(m K).", "By the fitted force constants, the lowest optical mode at Γ is 105 cm⁻¹, moving the atoms mostly perpendicular to c, with 94% of its kinetic energy on Sr; and the lowest mode of the waves that double the cell, at q = (1/2, 0, 1/2), is 70 cm⁻¹, with 73% of its kinetic energy on Sr and 20% on O (11% on O3).", "A separate calculation of its harmonic spectrum, by frozen waves, found no imaginary mode at its own wavevectors."]}, "run_times": {"this_property": ["Drawing of randomly displaced supercells: 3 s on 4 vCPUs (Intel Xeon).", "r²SCAN single point, 50 runs: from 12 s (128 atoms, 2 k-points) to 57 s (160 atoms, 2×2×2 k-mesh) on 16 vCPUs (AMD EPYC), summing to 17 min.", "r²SCAN single point, 2 runs (96 atoms, 2 k-points): 26 to 28 s each on 4 vCPUs (AMD EPYC).", "r²SCAN DFPT permittivity and Born charges with their ground state (32 atoms, 3×3×3 k-mesh, further k-points of its own for the field's response): 11 s on 16 vCPUs (AMD EPYC).", "phono3py and FourPhonon, phonon Boltzmann transport with three-phonon scattering and randomly sampled four-phonon processes, after a fit of force constants to given forces (32 atoms, 135 three-phonon q-points): 5.5 min on 16 vCPUs (Intel Xeon).", "Together these used 6.0 vCPU-hours."]}}